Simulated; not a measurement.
{"formula": "Ti5MoN6", "space_group": "C2/m", "property": "dilute substitutional solute", "of": {"solute": "Cu"}, "method": {"name": "r²SCAN supercell, relaxed in a fixed cell and corrected for its strain", "program": "dft", "known_error": "In pure non-magnetic metals, plain r²SCAN missed 22 measured heats of solution by 0.13 eV on average and up to 0.5, 32 changes of volume by 0.6 Å³ and up to 3.8, with transition metals' the worst, and 18 bindings with a vacancy by 0.07 eV and up to 0.2, and all three heats at saturation were 0.3 to 0.7 eV too high; no compound was checked."}, "notes": ["One atom of Cu took the place of one of Ti or Mo or N in a supercell of 96 atoms that repeats every 10.4 Å, and the atoms were relaxed in the fixed cell. Each of six unlike sites was calculated.", "An element's sites are numbered in the order in which the structure lists them."], "structure": {"cell": {"a": 5.202, "b": 9.015, "c": 5.184, "beta": 109.38}, "sites": [["Ti", "2a", 0, 0, 0], ["Ti", "4g", 0, 0.3382, 0], ["Ti", "4h", 0, 0.166, 0.5], ["Mo", "2d", 0, 0.5, 0.5], ["N", "4i", 0.2423, 0, 0.7541], ["N", "8j", 0.2438, 0.1721, 0.2453]], "relaxed_in": "r²SCAN", "starting_structure": "a calculated one from the Alexandria database"}, "values": {"replaces": "Ti", "site": ["Ti", "2a", 0, 0, 0], "heat_of_solution_from_its_element_eV": 1.4, "chemical_potential_of_the_replaced_atom_for_that_heat_from_its_element_eV": -2.8, "heat_of_solution_at_saturation_eV": 1.4, "change_of_volume_Å3_per_solute_atom": 0.2}, "ground_state": {"method": "r²SCAN", "program": "dft", "energy_above_hull_meV_per_atom": 34, "magnetic_order": "none"}, "notes_on_the_results": {"notes": ["Its heat of solution on Ti1 is 1.40 eV, counted from fcc Cu (space group Fm-3m). By these energies the host lies above a mixture of other phases, and so can't grow in equilibrium. The conditions that those would set stand in for its growth, with a chemical potential, counted from the element at 0 K, of −2.80 eV for Ti. The heat would be 1.45 eV on Ti2, 1.50 eV on Mo, 1.58 eV on Ti3, 4.70 eV on N1 and 4.70 eV on N2. None of the compounds of Cu that were calculated would form first in that growth, so the heat at saturation is the same. The higher the heat at saturation, the less dissolves. The host lies 34 meV per atom above its competing phases of other formulas, and is taken as level with them for the chemical potentials, which is a convention: setting them by the host and some of those phases could move a heat by many times that much.", "With the Cu on Ti1, relaxing moves the nearest atoms: 6 N by 0.07 Å outwards. The Cu stays on the site, and as nearest neighbours has 6 N at 2.14 to 2.20 Å. By the cell's stress and the host's bulk modulus, each atom of Cu would hardly change the crystal's volume, by 0.2 Å³. The solute is set against the supercell relaxed without it, which lies 0.04 eV under the undistorted crystal. The Cu has next to no moment.", "On Ti2 the Cu would change the volume by +0.4 Å³, and has 6 N at 2.05 to 2.39 Å. On Mo it would change the volume by −0.5 Å³, and has 6 N at 2.05 to 2.36 Å. On Ti3 it would change the volume by +0.5 Å³, and has 6 N at 2.05 to 2.34 Å. On N1 it would change the volume by +9.3 Å³, and has 5 Ti at 2.26 to 2.30 Å and 1 Mo at 2.33 Å.", "No site between the atoms was calculated. Each cell was relaxed again after the Cu had been pushed 0.3 Å off its place, so that no symmetry could hold it. That lowered the cell's energy by 0.04 eV for the lone Cu on Ti2, 0.12 eV for the lone Cu on Mo and 0.12 eV for the lone Cu on Ti3, and the results above are for those forms. A lower form may still have been missed. Zero-point motion and the entropy of vibrations are left out."]}, "run_times": {"this_property": ["Choice of a supercell: 2 s on 16 vCPUs (AMD EPYC).", "r²SCAN single point (12 atoms, 1,440 k-points): 25 s on 4 vCPUs (AMD EPYC).", "r²SCAN single point, 28 runs: from 23 s (12 atoms, 1,440 k-points) to 14 min (96 atoms, 180 k-points) on 16 vCPUs, summing to 2.2 h.", "r²SCAN relaxation in a fixed cell, 21 runs (96 atoms, 3×3×3 k-mesh): from 61 s (5 steps) to 7.5 min (7 steps) on 16 vCPUs, summing to 73 min.", "Together these used 54 vCPU-hours.", "Its runs, timed or not, include those on the perfect crystal, but not any shared ones behind its elements' energies and its competing phases."]}}